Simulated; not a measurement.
{"material": "amorphous HfSiO₄", "defect": "Al in place of Si", "method": "These results are calculated by density functional theory, in the hybrid HSE06 unless a key names another functional. The film is modelled by 6 periodic cells, with no surface, which were chosen from 8 for a low energy, a wide gap and few dangling bonds. First the learned potential PET-MAD-S 1.6 quenched them from the melt at about 70 K/ps, with springs to keep hot anions from pairing. r²SCAN then aged each by keeping whichever of over 100 local disturbances lowered it, and r²SCAN+rVV10 relaxed it to zero stress. Plain r²SCAN then relaxed its atoms once more. Each site is a random Si atom of a cell. The film only relaxes about the defect, and isn't melted or annealed with it, so an impurity that was there during growth may be bonded otherwise. Our plane-wave PAW DFT code relaxed each charge at fixed volume and spin, first in r²SCAN (500 eV) from distorted starts and from the neighbouring charges' structures, and then in HSE06 (450 eV) from the best of those, at Γ. Spin–orbit coupling and zero-point motion are left out. Charged cells have Kumagai and Oba's correction, and vertical levels that of Gake et al., both in our own code, with the film's dielectric constants from perturbation theory in r²SCAN, at Γ in one to three of its cells.", "known_error": "In our tests, mostly on vacancies, H and main-group guests in oxides and nitrides, a site's thermodynamic level in HSE06 moved by 0.05 eV in VASP at the same structures (root mean square), by 0.2 in a cell four times as large, and by 0.2 with 60% more starts, which moved a mean of six sites by 0.1. Most hardly moved, and a few by 1 eV or more. Those starts moved HSE06's vertical levels by 0.4 eV, and formation energies in both HSE06 and r²SCAN by 0.2, apart from two sites in Si₃N₄. Where we compared them, HSE06's gaps of such cells lay from about 1.5 eV under measured ones (SiO₂ and AlN) to about 1 over (Nb₂O₅), so whether a level near an edge is in a real film's gap isn't settled.", "check_against_measurements": "In HSE06, eleven vertical levels in amorphous oxides were 0.9 eV from measured absorption, photoemission and detrapping energies (root mean square), which misses our bar of 0.6, though an absorption also has the attraction that these leave out. The error in a change was 1.2 eV, against 2.1 for predicting none. HSE06's thermodynamic levels in two silicate glasses failed against redox potentials in melts: under 80% of pairs were in order, and changes were worse than predicting none. A melt compensates each charge and these cells don't, and the errors follow the defect's charge, by about 1 eV for each unit.", "definitions": "A level is the Fermi level at which two relaxed charges are equal in energy, whatever barrier lies between them. A vertical level keeps the atoms of its first charge, and has no attraction between electron and hole. Each method's edges are its own highest filled and lowest empty levels of the same cell with nothing added. They can be tail states, and they and the film's own traps can lie on the miscoordinated atoms that a fast quench leaves. U is the level at which a charge gains an electron less that at which it loses one. It is given only at sites where every carrier is on or beside the defect, and the spin on the Al changes in both steps with no bond between anions made or broken, so its mean needn't be the difference of the mean levels. A carrier counts as spread if under about half of it lies in a sphere of 15 atoms' volume. So small a cell can't hold a shallow, hydrogen-like state. A state with no unpaired electron is spin-restricted. Each method has its own state of each charge, which is the lowest that it found, except that one with a spread carrier has to be 0.7 eV lower to count, and one with a carrier trapped elsewhere 0.5 eV. Charges that weren't tried can be lower, as the film itself can trap further carriers. A bond is any contact within 0.45 Å of the covalent radii's sum that no third atom bridges at over 80°. Formation energies have the Fermi level at the method's own valence edge, and exchange atoms with fcc Al and Si. They leave out what the glass itself gained, where undoing the defect shows a gain. If the Al held all the change, its formal valence would be the charge plus 4. An atom's spin or share is that in its Voronoi cell.", "charges_tried": ["0", "−1"], "site": "2 of 6", "place_angstrom": [10.17, 1.27, 9.29], "bonds_of_the_Si_that_was_there_in_r2scan": "O at 1.61, O at 1.61, O at 1.64, O at 1.65 Å", "the_host_cells_atoms_by_number_of_bonds_in_r2scan": {"Hf": {"5": 3, "6": 8, "7": 5, "8": 2}, "O": {"2": 35, "3": 32, "4": 5}, "Si": {"4": 18}}, "structure_before_relaxing_made_from_the_r2scan_host": {"lattice_angstrom": [[11.216, -0.168, -0.146], [-0.168, 11.274, -0.493], [-0.139, -0.49, 11.715]], "positions_angstrom": {"Hf1": [1.93, 1.25, 8.39], "Hf2": [2.91, 9.06, 1.54], "Hf3": [10.09, 8.39, 4.92], "Hf4": [0.16, 4.84, 1.02], "Hf5": [9.53, 5.81, 10.0], "Hf6": [2.87, 10.13, 9.76], "Hf7": [6.29, 4.38, 2.33], "Hf8": [3.73, 6.86, 9.02], "Hf9": [10.75, 9.46, 1.72], "Hf10": [5.75, 0.67, 1.84], "Hf11": [1.45, 8.65, 7.02], "Hf12": [9.83, 2.53, 3.53], "Hf13": [9.43, 9.12, 8.58], "Hf14": [6.83, 5.53, 8.17], "Hf15": [1.08, 7.36, 10.75], "Hf16": [6.08, 7.21, 0.32], "Hf17": [0.97, 0.13, 5.03], "Hf18": [6.47, 8.53, 9.3], "O19": [9.74, 5.62, 2.14], "O20": [7.27, 0.01, 6.18], "O21": [1.06, 9.47, 5.3], "O22": [1.35, 10.7, 2.19], "O23": [5.61, 6.73, 10.04], "O24": [9.31, 8.12, 2.23], "O25": [11.22, 6.27, -0.28], "O26": [7.49, 9.39, 7.6], "O27": [4.58, 8.04, 1.12], "O28": [2.6, 1.83, 1.89], "O29": [9.45, 2.21, 8.17], "O30": [4.78, 4.81, 3.42], "O31": [7.71, 4.03, 3.76], "O32": [6.89, 4.81, 6.34], "O33": [3.09, 2.79, 7.92], "O34": [0.94, 1.02, 6.74], "O35": [7.64, 3.45, 0.33], "O36": [2.51, 5.75, 4.5], "O37": [10.19, -0.3, 8.95], "O38": [7.93, 9.89, 9.94], "O39": [8.47, 1.25, 4.09], "O40": [7.17, 4.47, 9.86], "O41": [9.7, 3.88, 11.03], "O42": [3.83, 0.64, 9.33], "O43": [7.16, 6.43, 2.04], "O44": [5.62, 9.14, 5.75], "O45": [0.48, 1.97, 9.48], "O46": [6.55, 2.37, 5.43], "O47": [9.89, 2.95, 1.48], "O48": [4.76, 4.96, 8.35], "O49": [11.25, 4.01, 7.08], "O50": [0.69, 6.78, 6.68], "O51": [2.0, 0.77, -0.49], "O52": [8.05, 7.11, 8.97], "O53": [5.71, 2.35, 10.27], "O54": [11.26, 1.35, 3.76], "O55": [1.95, -0.84, 8.53], "O56": [7.51, 0.28, 1.08], "O57": [3.42, 7.96, 6.87], "O58": [9.55, 10.2, 0.39], "O59": [0.28, 7.05, 3.86], "O60": [8.51, 6.8, -0.02], "O61": [8.97, 4.82, 8.13], "O62": [2.76, 0.8, 4.42], "O63": [4.92, 6.66, 5.15], "O64": [4.0, 4.26, 5.93], "O65": [10.4, 7.92, 9.88], "O66": [4.52, 8.95, 9.31], "O67": [2.79, 6.28, 10.58], "O68": [2.41, 8.95, 11.32], "O69": [0.91, 8.43, 1.08], "O70": [9.02, 3.35, 5.86], "O71": [3.8, 10.9, 1.83], "O72": [0.2, 5.91, 9.16], "O73": [5.77, 7.29, 7.58], "O74": [6.1, 0.27, 3.76], "O75": [1.98, 8.13, 9.0], "O76": [10.45, 9.96, 3.64], "O77": [1.57, 5.7, 2.08], "O78": [9.32, 1.36, 10.7], "O79": [4.89, 0.57, -0.14], "O80": [2.42, 5.34, 7.86], "O81": [9.3, 6.49, 4.73], "O82": [10.82, 4.25, 3.93], "O83": [3.54, 2.85, -0.38], "O84": [6.97, 9.04, -0.13], "O85": [8.25, 8.99, 5.14], "O86": [5.72, 2.57, 1.97], "O87": [-0.79, 8.85, 7.06], "O88": [5.74, 5.06, 0.31], "O89": [2.63, 7.98, 3.17], "O90": [1.11, 3.29, 0.37], "Si91": [7.08, 0.92, 4.85], "Si92": [2.23, 2.15, 0.32], "Si93": [10.29, 5.73, 3.76], "Si94": [9.19, 3.06, 0.0], "Si95": [7.47, 3.69, 5.36], "Si96": [4.91, 7.8, 6.26], "Si97": [8.21, -0.95, 0.35], "Si98": [8.7, 6.79, 1.59], "Si99": [3.6, 4.21, 7.48], "Si100": [6.42, 3.61, 10.97], "Si101": [4.05, 5.35, 4.75], "Si102": [7.13, 9.71, 6.02], "Si103": [1.81, 6.64, 3.36], "Si104": [4.61, 1.87, -1.09], "Si105": [2.7, 0.56, 2.85], "Si106": [0.77, 5.55, 7.69], "Si107": [9.69, 3.58, 7.34], "Al108": [10.17, 1.27, 9.29]}}, "gap_in_hse06_ev": 6.01, "gap_in_r2scan_ev": 4.84, "levels": [{"charges": "0/−1", "above_valence_edge_in_hse06_ev": 1.44, "below_conduction_edge_in_hse06_ev": 4.57, "above_valence_edge_in_r2scan_ev": 0.7, "notes_on_hse06": ["Here the spin changes on the atoms beside the Al, and hardly on the Al itself."]}], "vertical_levels": [{"from_charge": "0", "to_charge": "−1", "above_valence_edge_in_hse06_ev": 3.18, "below_conduction_edge_in_hse06_ev": 2.83}, {"from_charge": "−1", "to_charge": "0", "above_valence_edge_in_hse06_ev": 0.09, "below_conduction_edge_in_hse06_ev": 5.92}], "states_in_hse06": [{"charge": "0", "unpaired_electrons": 1, "carriers": "on or beside the defect", "lowest_of_the_charges_tried_at_fermi_levels": "below 1.44 eV", "formation_energy_in_r2scan_ev": 2.02, "bonds_of_the_added_Al": "O at 1.71, O at 1.73, O at 1.74, O at 1.82 Å", "atoms_with_most_spin": [{"atom": "O45", "spin": 0.82, "from_the_added_atom_angstrom": 1.8, "bonds": "Al at 1.82, Hf at 2.07 Å"}], "other_minima": [{"uncorrected_energy_over_this_in_hse06_ev": 0.4, "unpaired_electrons": 1}], "unpaired_electrons_tried_in_either_method": [1], "starts": {"HSE06": 3, "r²SCAN": 9}, "largest_force_ev_per_angstrom": 0.01, "relaxed_positions_of_atoms_that_moved_over_0.15_angstrom": {"O28": [2.46, 1.72, 1.66], "O35": [7.65, 3.58, 0.49], "O37": [10.43, -0.43, 9.13], "O42": [3.98, 0.65, 9.29], "O45": [0.48, 2.19, 9.45], "O51": [1.94, 1.06, -0.95], "O53": [5.85, 2.28, 10.38], "O55": [2.17, -0.86, 8.44], "O62": [2.7, 0.93, 4.31], "O68": [2.29, 9.12, 11.28], "O78": [9.14, 1.33, 10.87], "O90": [1.15, 3.41, 0.23], "Si92": [2.24, 2.25, 0.14], "Al108": [10.06, 1.22, 9.4]}}, {"charge": "−1", "unpaired_electrons": 0, "lowest_of_the_charges_tried_at_fermi_levels": "above 1.44 eV", "formation_energy_in_r2scan_ev": 2.72, "correction_included_in_hse06_ev": 0.2, "bonds_of_the_added_Al": "O at 1.74, O at 1.75, O at 1.75, O at 1.77 Å", "unpaired_electrons_tried_in_either_method": [0], "starts": {"HSE06": 1, "r²SCAN": 7}, "largest_force_ev_per_angstrom": 0.027, "relaxed_positions_of_atoms_that_moved_over_0.15_angstrom": {"O37": [10.38, -0.46, 9.13], "O45": [0.69, 1.99, 9.49], "O78": [9.24, 1.3, 10.85]}}]}